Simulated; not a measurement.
{"material": "amorphous Sc₂Si₂O₇ on GaN", "family": "amorphous insulators on GaN and silicon carbide", "design": {"channel": "GaN", "host": "Si", "guest": "Sc", "share": 0.5, "nitrogen": 0}, "what": "one periodic stack of amorphous Sc₂Si₂O₇ and GaN(0001), with two interfaces", "formula": "Ga120Sc22H18N120O86Si22", "method": "Quenched from the melt with the learned potential PET-MAD, and partly relaxed in r²SCAN with the channel's inner planes held. The barriers use this stack's line-up, HSE06 edges for the channel, and dielectric-dependent PBE0 edges for the vibrating glass. The channel is two mirrored halves, whose backs are capped with hydrogen and face each other across a gap.", "check_against_measurements": {"summary": "Barriers for holes were compared with 18 photoemission values from three groups, mostly of simple oxides on GaN. A change of insulator within one group's values was 0.63 eV off, against 1.03 eV for predicting no change, but among the metal oxides alone it was hardly better than predicting no change. Barriers for electrons failed the same check (1.6 eV off, no better than no change), and oxynitrides, the interface's own dipole and the other properties are unchecked.", "properties": {"barrier for holes": {"bar": "missed, with an error in a change of 0.63 eV, where 0.5 was allowed and predicting no change gives 1.03", "least_change_taken_as_resolved": "0.65 eV"}}, "failed": {"barrier for electrons": "an error in a change of 1.63 eV, against a bar of 0.50 and 1.60 for predicting no change"}}, "known_limit": "Against 12 measured cases on GaN and SiC, ten of this method's conduction edges were within about 0.8 eV, as often high as low. MgO's was about 3 eV too low, and that of an oxide of Al and Ti 1.5 eV too high. So a change in the barrier for electrons between insulators was no better than predicting none.", "caveats": ["By our own rule, a cell is partly crystallised if its cations' strongest Bragg peak is over half a perfect crystal's. Glassy ones have 0.15 to 0.4 of it, and some lie between.", "The hybrid's gaps of these glasses can miss those of real films by about 2 eV either way. Silica's is 9.9 eV against a measured 8.9 (Afanas'ev and Stesmans, 2000), and MgO's barriers on GaN are 2.3 eV for holes and 0.1 for electrons, against a measured 1.2 and 2.8 (Supardan and colleagues, 2019)."], "against_photoemission": "This very pair wasn't compared. In the check's SiO₂ on GaN, the barrier for holes is within 0.1 eV of the median of 2 series of measurements (whose values span 1.2 eV). This design may miss by another amount.", "quench_ps": 13.8, "partly_crystallised": false, "strongest_bragg_peak_of_the_cations": 0.261, "barriers_ev": {"electrons": 2.496, "holes": 1.81}, "r2scan_gap_at_one_k_point_ev": 2.39, "largest_force_left_ev_angstrom": 0.039, "structure_from_learned_potential": {"lattice_angstrom": [[9.567, 5.524, 0.0], [-9.567, 5.524, 0.0], [0.0, 0.0, 46.936]], "sites_fractional": [["Ga", 0.0011, 0.4969, 0.5976], ["Ga", 0.1677, 0.8326, 0.5964], ["Ga", 0.0121, 0.003, 0.5957], ["Ga", 0.1787, 0.3345, 0.5974], ["Ga", 0.3353, 0.6697, 0.5979], ["Ga", 0.3355, 0.1662, 0.6032], ["Ga", 0.4998, 0.5055, 0.5996], ["Ga", 0.6717, 0.831, 0.5964], ["Ga", 0.5105, 0.0081, 0.5951], ["Ga", 0.6727, 0.3387, 0.5983], ["Ga", 0.8371, 0.6695, 0.5968], ["Ga", 0.8279, 0.1618, 0.5971], ["N", 0.1674, 0.6638, 0.5838], ["N", 0.3374, 0.0006, 0.5852], ["N", 0.1775, 0.1697, 0.583], ["N", 0.338, 0.5079, 0.5837], ["N", 0.5048, 0.8375, 0.5846], ["N", 0.5018, 0.3362, 0.5871], ["N", 0.6692, 0.666, 0.5832], ["N", 0.8404, 0.0002, 0.5842], ["N", 0.6691, 0.1753, 0.5823], ["N", 0.8374, 0.502, 0.5836], ["N", 0.0034, 0.8325, 0.5828], ["N", 0.0032, 0.3273, 0.5856], ["Ga", 0.1666, 0.6659, 0.5424], ["Ga", 0.3334, 0.0012, 0.543], ["Ga", 0.1691, 0.1674, 0.5423], ["Ga", 0.3345, 0.5012, 0.5425], ["Ga", 0.5001, 0.8333, 0.5423], ["Ga", 0.4994, 0.3333, 0.5442], ["Ga", 0.6666, 0.6658, 0.5422], ["Ga", 0.8346, 0.0, 0.5424], ["Ga", 0.6671, 0.1686, 0.5414], ["Ga", 0.8336, 0.5001, 0.5424], ["Ga", 0.0, 0.8327, 0.5418], ["Ga", 0.0009, 0.3324, 0.5431], ["N", 0.0, 0.5, 0.5288], ["N", 0.1667, 0.8333, 0.5288], ["N", 0.0, 0.0, 0.5288], ["N", 0.1667, 0.3333, 0.5288], ["N", 0.3333, 0.6667, 0.5288], ["N", 0.3333, 0.1667, 0.5288], ["N", 0.5, 0.5, 0.5288], ["N", 0.6667, 0.8333, 0.5288], ["N", 0.5, 0.0, 0.5288], ["N", 0.6667, 0.3333, 0.5288], ["N", 0.8333, 0.6667, 0.5288], ["N", 0.8333, 0.1667, 0.5288], ["Ga", 0.0, 0.5, 0.4871], ["Ga", 0.1667, 0.8333, 0.4871], ["Ga", 0.0, 0.0, 0.4871], ["Ga", 0.1667, 0.3333, 0.4871], ["Ga", 0.3333, 0.6667, 0.4871], ["Ga", 0.3333, 0.1667, 0.4871], ["Ga", 0.5, 0.5, 0.4871], ["Ga", 0.6667, 0.8333, 0.4871], ["Ga", 0.5, 0.0, 0.4871], ["Ga", 0.6667, 0.3333, 0.4871], ["Ga", 0.8333, 0.6667, 0.4871], ["Ga", 0.8333, 0.1667, 0.4871], ["N", 0.1667, 0.6667, 0.4735], ["N", 0.3333, 1.0, 0.4735], ["N", 0.1667, 0.1667, 0.4735], ["N", 0.3333, 0.5, 0.4735], ["N", 0.5, 0.8333, 0.4735], ["N", 0.5, 0.3333, 0.4735], ["N", 0.6667, 0.6667, 0.4735], ["N", 0.8333, 1.0, 0.4735], ["N", 0.6667, 0.1667, 0.4735], ["N", 0.8333, 0.5, 0.4735], ["N", 0.0, 0.8333, 0.4735], ["N", 1.0, 0.3333, 0.4735], ["Ga", 0.1667, 0.6667, 0.4318], ["Ga", 0.3333, 1.0, 0.4318], ["Ga", 0.1667, 0.1667, 0.4318], ["Ga", 0.3333, 0.5, 0.4318], ["Ga", 0.5, 0.8333, 0.4318], ["Ga", 0.5, 0.3333, 0.4318], ["Ga", 0.6667, 0.6667, 0.4318], ["Ga", 0.8333, 1.0, 0.4318], ["Ga", 0.6667, 0.1667, 0.4318], ["Ga", 0.8333, 0.5, 0.4318], ["Ga", 0.0, 0.8333, 0.4318], ["Ga", 1.0, 0.3333, 0.4318], ["N", 0.0, 0.5, 0.4181], ["N", 0.1667, 0.8333, 0.4181], ["N", 0.0, 0.0, 0.4181], ["N", 0.1667, 0.3333, 0.4181], ["N", 0.3333, 0.6667, 0.4181], ["N", 0.3333, 0.1667, 0.4181], ["N", 0.5, 0.5, 0.4181], ["N", 0.6667, 0.8333, 0.4181], ["N", 0.5, 0.0, 0.4181], ["N", 0.6667, 0.3333, 0.4181], ["N", 0.8333, 0.6667, 0.4181], ["N", 0.8333, 0.1667, 0.4181], ["Ga", 0.0, 0.5, 0.3764], ["Ga", 0.1667, 0.8333, 0.3764], ["Ga", 0.0, 0.0, 0.3764], ["Ga", 0.1667, 0.3333, 0.3764], ["Ga", 0.3333, 0.6667, 0.3764], ["Ga", 0.3333, 0.1667, 0.3764], ["Ga", 0.5, 0.5, 0.3764], ["Ga", 0.6667, 0.8333, 0.3764], ["Ga", 0.5, 0.0, 0.3764], ["Ga", 0.6667, 0.3333, 0.3764], ["Ga", 0.8333, 0.6667, 0.3764], ["Ga", 0.8333, 0.1667, 0.3764], ["N", 0.1667, 0.6667, 0.3628], ["N", 0.3333, 1.0, 0.3628], ["N", 0.1667, 0.1667, 0.3628], ["N", 0.3333, 0.5, 0.3628], ["N", 0.5, 0.8333, 0.3628], ["N", 0.5, 0.3333, 0.3628], ["N", 0.6667, 0.6667, 0.3628], ["N", 0.8333, 1.0, 0.3628], ["N", 0.6667, 0.1667, 0.3628], ["N", 0.8333, 0.5, 0.3628], ["N", 0.0, 0.8333, 0.3628], ["N", 1.0, 0.3333, 0.3628], ["H", 0.3333, 1.0, 0.3411], ["H", 0.1667, 0.1667, 0.3411], ["H", 0.3333, 0.5, 0.3411], ["H", 0.5, 0.8333, 0.3411], ["H", 0.6667, 0.6667, 0.3411], ["H", 0.6667, 0.1667, 0.3411], ["H", 0.8333, 0.5, 0.3411], ["H", 0.0, 0.8333, 0.3411], ["H", 1.0, 0.3333, 0.3411], ["Ga", 0.9879, 0.4963, 0.999], ["Ga", 0.1669, 0.8371, 0.9983], ["Ga", 0.9987, 0.0014, 0.9999], ["Ga", 0.1602, 0.3392, 0.0011], ["Ga", 0.3314, 0.6696, 0.9965], ["Ga", 0.3285, 0.1691, 0.9982], ["Ga", 0.4968, 0.503, 0.0], ["Ga", 0.6646, 0.8319, 0.0005], ["Ga", 0.5027, 0.0009, 0.9998], ["Ga", 0.6571, 0.3266, 0.0028], ["Ga", 0.8295, 0.666, 0.0039], ["Ga", 0.8354, 0.1685, 0.0023], ["N", 0.1601, 0.6656, 0.0105], ["N", 0.334, 0.0036, 0.0124], ["N", 0.1649, 0.1716, 0.0131], ["N", 0.3311, 0.5054, 0.0136], ["N", 0.4962, 0.8315, 0.0134], ["N", 0.4918, 0.3325, 0.0135], ["N", 0.6627, 0.6666, 0.015], ["N", 0.8327, 0.9984, 0.0142], ["N", 0.6653, 0.1651, 0.0146], ["N", 0.8264, 0.4958, 0.0151], ["N", 0.0006, 0.8338, 0.0136], ["N", 0.995, 0.3383, 0.0153], ["Ga", 0.1662, 0.6664, 0.0539], ["Ga", 0.3337, 0.0009, 0.0546], ["Ga", 0.167, 0.1676, 0.0549], ["Ga", 0.3334, 0.5016, 0.0549], ["Ga", 0.4991, 0.8324, 0.0549], ["Ga", 0.498, 0.3332, 0.0553], ["Ga", 0.6655, 0.6666, 0.056], ["Ga", 0.8335, 0.9993, 0.0555], ["Ga", 0.6664, 0.166, 0.0559], ["Ga", 0.8333, 0.4991, 0.0561], ["Ga", 0.0011, 0.8341, 0.0553], ["Ga", 0.9996, 0.3344, 0.056], ["N", 0.0, 0.5, 0.069], ["N", 0.1667, 0.8333, 0.069], ["N", 0.0, 0.0, 0.069], ["N", 0.1667, 0.3333, 0.069], ["N", 0.3333, 0.6667, 0.069], ["N", 0.3333, 0.1667, 0.069], ["N", 0.5, 0.5, 0.069], ["N", 0.6667, 0.8333, 0.069], ["N", 0.5, 0.0, 0.069], ["N", 0.6667, 0.3333, 0.069], ["N", 0.8333, 0.6667, 0.069], ["N", 0.8333, 0.1667, 0.069], ["Ga", 0.0, 0.5, 0.1107], ["Ga", 0.1667, 0.8333, 0.1107], ["Ga", 0.0, 0.0, 0.1107], ["Ga", 0.1667, 0.3333, 0.1107], ["Ga", 0.3333, 0.6667, 0.1107], ["Ga", 0.3333, 0.1667, 0.1107], ["Ga", 0.5, 0.5, 0.1107], ["Ga", 0.6667, 0.8333, 0.1107], ["Ga", 0.5, 0.0, 0.1107], ["Ga", 0.6667, 0.3333, 0.1107], ["Ga", 0.8333, 0.6667, 0.1107], ["Ga", 0.8333, 0.1667, 0.1107], ["N", 0.1667, 0.6667, 0.1243], ["N", 0.3333, 1.0, 0.1243], ["N", 0.1667, 0.1667, 0.1243], ["N", 0.3333, 0.5, 0.1243], ["N", 0.5, 0.8333, 0.1243], ["N", 0.5, 0.3333, 0.1243], ["N", 0.6667, 0.6667, 0.1243], ["N", 0.8333, 1.0, 0.1243], ["N", 0.6667, 0.1667, 0.1243], ["N", 0.8333, 0.5, 0.1243], ["N", 0.0, 0.8333, 0.1243], ["N", 1.0, 0.3333, 0.1243], ["Ga", 0.1667, 0.6667, 0.166], ["Ga", 0.3333, 1.0, 0.166], ["Ga", 0.1667, 0.1667, 0.166], ["Ga", 0.3333, 0.5, 0.166], ["Ga", 0.5, 0.8333, 0.166], ["Ga", 0.5, 0.3333, 0.166], ["Ga", 0.6667, 0.6667, 0.166], ["Ga", 0.8333, 1.0, 0.166], ["Ga", 0.6667, 0.1667, 0.166], ["Ga", 0.8333, 0.5, 0.166], ["Ga", 0.0, 0.8333, 0.166], ["Ga", 1.0, 0.3333, 0.166], ["N", 0.0, 0.5, 0.1796], ["N", 0.1667, 0.8333, 0.1796], ["N", 0.0, 0.0, 0.1796], ["N", 0.1667, 0.3333, 0.1796], ["N", 0.3333, 0.6667, 0.1796], ["N", 0.3333, 0.1667, 0.1796], ["N", 0.5, 0.5, 0.1796], ["N", 0.6667, 0.8333, 0.1796], ["N", 0.5, 0.0, 0.1796], ["N", 0.6667, 0.3333, 0.1796], ["N", 0.8333, 0.6667, 0.1796], ["N", 0.8333, 0.1667, 0.1796], ["Ga", 0.0, 0.5, 0.2213], ["Ga", 0.1667, 0.8333, 0.2213], ["Ga", 0.0, 0.0, 0.2213], ["Ga", 0.1667, 0.3333, 0.2213], ["Ga", 0.3333, 0.6667, 0.2213], ["Ga", 0.3333, 0.1667, 0.2213], ["Ga", 0.5, 0.5, 0.2213], ["Ga", 0.6667, 0.8333, 0.2213], ["Ga", 0.5, 0.0, 0.2213], ["Ga", 0.6667, 0.3333, 0.2213], ["Ga", 0.8333, 0.6667, 0.2213], ["Ga", 0.8333, 0.1667, 0.2213], ["N", 0.1667, 0.6667, 0.235], ["N", 0.3333, 1.0, 0.235], ["N", 0.1667, 0.1667, 0.235], ["N", 0.3333, 0.5, 0.235], ["N", 0.5, 0.8333, 0.235], ["N", 0.5, 0.3333, 0.235], ["N", 0.6667, 0.6667, 0.235], ["N", 0.8333, 1.0, 0.235], ["N", 0.6667, 0.1667, 0.235], ["N", 0.8333, 0.5, 0.235], ["N", 0.0, 0.8333, 0.235], ["N", 1.0, 0.3333, 0.235], ["H", 0.3333, 1.0, 0.2567], ["H", 0.1667, 0.1667, 0.2567], ["H", 0.3333, 0.5, 0.2567], ["H", 0.5, 0.8333, 0.2567], ["H", 0.6667, 0.6667, 0.2567], ["H", 0.6667, 0.1667, 0.2567], ["H", 0.8333, 0.5, 0.2567], ["H", 0.0, 0.8333, 0.2567], ["H", 1.0, 0.3333, 0.2567], ["O", 0.2486, 0.7055, 0.7457], ["O", 0.9135, 0.0658, 0.6531], ["Sc", 0.9927, 0.7319, 0.6649], ["O", 0.0826, 0.2382, 0.8563], ["Sc", 0.6697, 0.6731, 0.9375], ["Sc", 0.9081, 0.0445, 0.8443], ["O", 0.1264, 0.9757, 0.9121], ["O", 0.715, 0.0886, 0.6298], ["O", 0.376, 0.323, 0.729], ["O", 0.6652, 0.9391, 0.6807], ["Si", 0.312, 0.1506, 0.7305], ["Si", 0.9562, 0.5786, 0.8793], ["O", 0.1604, 0.6846, 0.6804], ["Sc", 0.9688, 0.3348, 0.9349], ["Si", 0.0508, 0.0529, 0.6603], ["O", 0.3331, 0.6858, 0.9565], ["Sc", 0.6945, 0.4968, 0.8023], ["Si", 0.6404, 0.4093, 0.8635], ["O", 0.0807, 0.0771, 0.8183], ["Sc", 0.7052, 0.0119, 0.9423], ["O", 0.8036, 0.5235, 0.8669], ["Si", 0.4305, 0.1752, 0.6716], ["Si", 0.3006, 0.3491, 0.6647], ["O", 0.5406, 0.7541, 0.7856], ["Si", 0.9695, 0.8598, 0.8972], ["Si", 0.0614, 0.6768, 0.8231], ["O", 0.1499, 0.0772, 0.7397], ["O", 0.4358, 0.7376, 0.7044], ["O", 0.6209, 0.3571, 0.8311], ["Sc", 0.4094, 0.5146, 0.8022], ["Sc", 0.5292, 0.9878, 0.697], ["O", 0.7988, 0.6263, 0.9656], ["O", 0.1419, 0.8417, 0.8322], ["O", 0.6729, 0.8348, 0.6358], ["O", 0.5388, 0.5596, 0.6374], ["O", 0.6947, 0.4878, 0.9225], ["O", 0.3988, 0.914, 0.6644], ["Si", 0.6489, 0.784, 0.8114], ["Sc", 0.3719, 0.8742, 0.9338], ["O", 0.1444, 0.3832, 0.9644], ["O", 0.7988, 0.3039, 0.7302], ["O", 0.2712, 0.3398, 0.6307], ["Sc", 0.6325, 0.1193, 0.8885], ["O", 0.1629, 0.2007, 0.6756], ["Si", 0.1188, 0.6893, 0.7652], ["O", 0.8375, 0.8077, 0.9171], ["O", 0.3258, 0.4914, 0.68], ["O", 0.1573, 0.7938, 0.6353], ["O", 0.7423, 0.5264, 0.7291], ["O", 0.0064, 0.9229, 0.6828], ["O", 0.5567, 0.4935, 0.8681], ["O", 0.682, 0.834, 0.9614], ["O", 0.4148, 0.0655, 0.9105], ["O", 0.4455, 0.3366, 0.671], ["O", 0.6165, 0.6277, 0.8188], ["Si", 0.1673, 0.0052, 0.9465], ["Si", 0.2697, 0.7708, 0.6546], ["Sc", 0.9679, 0.9966, 0.7214], ["O", 0.4755, 0.9846, 0.856], ["Si", 0.8163, 0.4474, 0.745], ["O", 0.2961, 0.789, 0.8938], ["Si", 0.1979, 0.2014, 0.8392], ["O", 0.3117, 0.1545, 0.9562], ["Sc", 0.4601, 0.7652, 0.7474], ["O", 0.8577, 0.528, 0.6771], ["O", 0.9092, 0.6539, 0.8118], ["O", 0.4172, 0.13, 0.7514], ["O", 0.7964, 0.1803, 0.9128], ["O", 0.8558, 0.2825, 0.677], ["Sc", 0.3133, 0.4978, 0.941], ["O", 0.0916, 0.0096, 0.6309], ["O", 0.0537, 0.5817, 0.8511], ["Si", 0.4429, 0.5046, 0.8869], ["O", 0.2715, 0.1339, 0.8583], ["O", 0.8966, 0.1288, 0.7175], ["O", 0.1019, 0.8243, 0.7712], ["O", 0.5883, 0.0536, 0.8017], ["Sc", 0.0232, 0.8818, 0.8028], ["O", 0.9767, 0.5651, 0.7504], ["Si", 0.7719, 0.4798, 0.951], ["O", 0.9157, 0.4705, 0.9582], ["Si", 0.5962, 0.0044, 0.8328], ["O", 0.5672, 0.1775, 0.6838], ["O", 0.6412, 0.3301, 0.963], ["O", 0.532, 0.999, 0.9611], ["Si", 0.9086, 0.2757, 0.7096], ["O", 0.0623, 0.4045, 0.7142], ["O", 0.317, 0.0957, 0.6978], ["Sc", 0.4527, 0.7776, 0.8793], ["O", 0.3347, 0.5077, 0.7614], ["O", 0.0356, 0.9989, 0.9621], ["O", 0.5122, 0.4414, 0.7781], ["O", 0.9452, 0.9294, 0.8692], ["O", 0.9856, 0.466, 0.636], ["O", 0.0103, 0.7376, 0.8899], ["Si", 0.7129, 0.6544, 0.7214], ["O", 0.8279, 0.8026, 0.7336], ["Sc", 0.2912, 0.9778, 0.8744], ["Si", 0.8541, 0.4026, 0.6574], ["O", 0.3377, 0.687, 0.6379], ["O", 0.2994, 0.3434, 0.8227], ["O", 0.5796, 0.8424, 0.8368], ["O", 0.8154, 0.8949, 0.8106], ["O", 0.3871, 0.1312, 0.6386], ["O", 0.7097, 0.3621, 0.6381], ["O", 0.5927, 0.2819, 0.8859], ["O", 0.151, 0.3982, 0.9118], ["O", 0.1351, 0.6357, 0.7977], ["Sc", 0.224, 0.5796, 0.7063], ["O", 0.488, 0.5157, 0.9611], ["O", 0.6788, 0.6545, 0.6873], ["O", 0.9768, 0.4699, 0.8982], ["O", 0.7264, 0.3751, 0.7737], ["O", 0.3838, 0.3766, 0.9098], ["O", 0.5588, 0.6071, 0.7349], ["Sc", 0.5189, 0.6942, 0.6679], ["O", 0.8434, 0.6746, 0.636], ["O", 0.5076, 0.6465, 0.9071], ["O", 0.3405, 0.5436, 0.8674], ["O", 0.1993, 0.8803, 0.9579], ["O", 0.5657, 0.9239, 0.9081], ["O", 0.8586, 0.1714, 0.964], ["Sc", 0.1236, 0.4296, 0.8737], ["Si", 0.7452, 0.99, 0.6509], ["Sc", 0.6661, 0.5123, 0.6583], ["O", 0.7428, 0.0977, 0.8507], ["Sc", 0.4891, 0.2793, 0.9249], ["O", 0.5519, 0.973, 0.7405], ["Si", 0.4405, 0.4579, 0.7489], ["Sc", 0.5883, 0.1407, 0.764]]}, "structure_after_r2scan": {"lattice_angstrom": [[9.567, 5.524, 0.0], [-9.567, 5.524, 0.0], [0.0, 0.0, 46.936]], "sites_fractional": [["Ga", 0.0006, 0.4971, 0.5976], ["Ga", 0.168, 0.833, 0.5966], ["Ga", 0.0108, 0.0025, 0.5958], ["Ga", 0.1771, 0.3333, 0.5974], ["Ga", 0.3349, 0.6705, 0.5981], ["Ga", 0.3361, 0.1652, 0.603], ["Ga", 0.4988, 0.5047, 0.5994], ["Ga", 0.67, 0.829, 0.5964], ["Ga", 0.5159, 0.0092, 0.5971], ["Ga", 0.6726, 0.3394, 0.5979], ["Ga", 0.8366, 0.6693, 0.5969], ["Ga", 0.8253, 0.16, 0.5968], ["N", 0.1671, 0.664, 0.5839], ["N", 0.3402, 0.0002, 0.5858], ["N", 0.1771, 0.1684, 0.5832], ["N", 0.3368, 0.5075, 0.5839], ["N", 0.5045, 0.837, 0.5846], ["N", 0.5013, 0.3358, 0.5869], ["N", 0.6687, 0.665, 0.5831], ["N", 0.8389, 0.9993, 0.5843], ["N", 0.6698, 0.1765, 0.582], ["N", 0.8376, 0.5027, 0.5835], ["N", 0.0035, 0.8327, 0.5829], ["N", 0.0017, 0.3266, 0.5859], ["Ga", 0.1667, 0.666, 0.5425], ["Ga", 0.3344, 0.0012, 0.5434], ["Ga", 0.1691, 0.1672, 0.5424], ["Ga", 0.3345, 0.5015, 0.5426], ["Ga", 0.5, 0.8337, 0.5426], ["Ga", 0.4993, 0.3332, 0.5442], ["Ga", 0.6667, 0.6657, 0.5423], ["Ga", 0.8344, 0.9998, 0.5424], ["Ga", 0.6666, 0.1684, 0.5413], ["Ga", 0.8336, 0.5003, 0.5424], ["Ga", 0.0, 0.8327, 0.5419], ["Ga", 0.0006, 0.3323, 0.5431], ["N", 0.0, 0.5, 0.5288], ["N", 0.1667, 0.8333, 0.5288], ["N", 0.0, 0.0, 0.5288], ["N", 0.1667, 0.3333, 0.5288], ["N", 0.3333, 0.6667, 0.5288], ["N", 0.3333, 0.1667, 0.5288], ["N", 0.5, 0.5, 0.5288], ["N", 0.6667, 0.8333, 0.5288], ["N", 0.5, 0.0, 0.5288], ["N", 0.6667, 0.3333, 0.5288], ["N", 0.8333, 0.6667, 0.5288], ["N", 0.8333, 0.1667, 0.5288], ["Ga", 0.0, 0.5, 0.4871], ["Ga", 0.1667, 0.8333, 0.4871], ["Ga", 0.0, 0.0, 0.4871], ["Ga", 0.1667, 0.3333, 0.4871], ["Ga", 0.3333, 0.6667, 0.4871], ["Ga", 0.3333, 0.1667, 0.4871], ["Ga", 0.5, 0.5, 0.4871], ["Ga", 0.6667, 0.8333, 0.4871], ["Ga", 0.5, 0.0, 0.4871], ["Ga", 0.6667, 0.3333, 0.4871], ["Ga", 0.8333, 0.6667, 0.4871], ["Ga", 0.8333, 0.1667, 0.4871], ["N", 0.1667, 0.6667, 0.4735], ["N", 0.3333, 1.0, 0.4735], ["N", 0.1667, 0.1667, 0.4735], ["N", 0.3333, 0.5, 0.4735], ["N", 0.5, 0.8333, 0.4735], ["N", 0.5, 0.3333, 0.4735], ["N", 0.6667, 0.6667, 0.4735], ["N", 0.8333, 1.0, 0.4735], ["N", 0.6667, 0.1667, 0.4735], ["N", 0.8333, 0.5, 0.4735], ["N", 0.0, 0.8333, 0.4735], ["N", 1.0, 0.3333, 0.4735], ["Ga", 0.1667, 0.6667, 0.4318], ["Ga", 0.3333, 1.0, 0.4318], ["Ga", 0.1667, 0.1667, 0.4318], ["Ga", 0.3333, 0.5, 0.4318], ["Ga", 0.5, 0.8333, 0.4318], ["Ga", 0.5, 0.3333, 0.4318], ["Ga", 0.6667, 0.6667, 0.4318], ["Ga", 0.8333, 1.0, 0.4318], ["Ga", 0.6667, 0.1667, 0.4318], ["Ga", 0.8333, 0.5, 0.4318], ["Ga", 0.0, 0.8333, 0.4318], ["Ga", 1.0, 0.3333, 0.4318], ["N", 0.0, 0.5, 0.4181], ["N", 0.1667, 0.8333, 0.4181], ["N", 0.0, 0.0, 0.4181], ["N", 0.1667, 0.3333, 0.4181], ["N", 0.3333, 0.6667, 0.4181], ["N", 0.3333, 0.1667, 0.4181], ["N", 0.5, 0.5, 0.4181], ["N", 0.6667, 0.8333, 0.4181], ["N", 0.5, 0.0, 0.4181], ["N", 0.6667, 0.3333, 0.4181], ["N", 0.8333, 0.6667, 0.4181], ["N", 0.8333, 0.1667, 0.4181], ["Ga", 0.0, 0.5, 0.3764], ["Ga", 0.1667, 0.8333, 0.3764], ["Ga", 0.0, 0.0, 0.3764], ["Ga", 0.1667, 0.3333, 0.3764], ["Ga", 0.3333, 0.6667, 0.3764], ["Ga", 0.3333, 0.1667, 0.3764], ["Ga", 0.5, 0.5, 0.3764], ["Ga", 0.6667, 0.8333, 0.3764], ["Ga", 0.5, 0.0, 0.3764], ["Ga", 0.6667, 0.3333, 0.3764], ["Ga", 0.8333, 0.6667, 0.3764], ["Ga", 0.8333, 0.1667, 0.3764], ["N", 0.1667, 0.6667, 0.3628], ["N", 0.3333, 1.0, 0.3628], ["N", 0.1667, 0.1667, 0.3628], ["N", 0.3333, 0.5, 0.3628], ["N", 0.5, 0.8333, 0.3628], ["N", 0.5, 0.3333, 0.3628], ["N", 0.6667, 0.6667, 0.3628], ["N", 0.8333, 1.0, 0.3628], ["N", 0.6667, 0.1667, 0.3628], ["N", 0.8333, 0.5, 0.3628], ["N", 0.0, 0.8333, 0.3628], ["N", 1.0, 0.3333, 0.3628], ["H", 0.3333, 1.0, 0.3411], ["H", 0.1667, 0.1667, 0.3411], ["H", 0.3333, 0.5, 0.3411], ["H", 0.5, 0.8333, 0.3411], ["H", 0.6667, 0.6667, 0.3411], ["H", 0.6667, 0.1667, 0.3411], ["H", 0.8333, 0.5, 0.3411], ["H", 0.0, 0.8333, 0.3411], ["H", 1.0, 0.3333, 0.3411], ["Ga", 0.9873, 0.4943, 0.9989], ["Ga", 0.1666, 0.8353, 0.9985], ["Ga", 0.9985, 0.9997, 1.0], ["Ga", 0.1597, 0.3372, 0.001], ["Ga", 0.3312, 0.6677, 0.9968], ["Ga", 0.3284, 0.167, 0.9982], ["Ga", 0.4959, 0.5009, 0.9999], ["Ga", 0.6643, 0.8301, 0.0003], ["Ga", 0.5025, 0.999, 0.9997], ["Ga", 0.6566, 0.3249, 0.0028], ["Ga", 0.829, 0.664, 0.0036], ["Ga", 0.8348, 0.1667, 0.002], ["N", 0.1598, 0.664, 0.0106], ["N", 0.3339, 0.0021, 0.0124], ["N", 0.165, 0.17, 0.013], ["N", 0.3305, 0.5035, 0.0135], ["N", 0.4963, 0.83, 0.0134], ["N", 0.4915, 0.3308, 0.0135], ["N", 0.6624, 0.6649, 0.0148], ["N", 0.8325, 0.997, 0.0141], ["N", 0.6651, 0.1636, 0.0146], ["N", 0.826, 0.4941, 0.0151], ["N", 0.0, 0.8318, 0.0135], ["N", 0.9947, 0.3367, 0.0151], ["Ga", 0.166, 0.6661, 0.054], ["Ga", 0.3339, 0.0008, 0.0546], ["Ga", 0.167, 0.1676, 0.0549], ["Ga", 0.3332, 0.5014, 0.0548], ["Ga", 0.4991, 0.8323, 0.0548], ["Ga", 0.4978, 0.333, 0.0552], ["Ga", 0.6653, 0.6665, 0.0558], ["Ga", 0.8333, 0.9991, 0.0554], ["Ga", 0.6664, 0.1657, 0.0558], ["Ga", 0.8332, 0.4989, 0.0561], ["Ga", 0.0009, 0.8337, 0.0553], ["Ga", 0.9995, 0.3343, 0.0559], ["N", 0.0, 0.5, 0.069], ["N", 0.1667, 0.8333, 0.069], ["N", 0.0, 0.0, 0.069], ["N", 0.1667, 0.3333, 0.069], ["N", 0.3333, 0.6667, 0.069], ["N", 0.3333, 0.1667, 0.069], ["N", 0.5, 0.5, 0.069], ["N", 0.6667, 0.8333, 0.069], ["N", 0.5, 0.0, 0.069], ["N", 0.6667, 0.3333, 0.069], ["N", 0.8333, 0.6667, 0.069], ["N", 0.8333, 0.1667, 0.069], ["Ga", 0.0, 0.5, 0.1107], ["Ga", 0.1667, 0.8333, 0.1107], ["Ga", 0.0, 0.0, 0.1107], ["Ga", 0.1667, 0.3333, 0.1107], ["Ga", 0.3333, 0.6667, 0.1107], ["Ga", 0.3333, 0.1667, 0.1107], ["Ga", 0.5, 0.5, 0.1107], ["Ga", 0.6667, 0.8333, 0.1107], ["Ga", 0.5, 0.0, 0.1107], ["Ga", 0.6667, 0.3333, 0.1107], ["Ga", 0.8333, 0.6667, 0.1107], ["Ga", 0.8333, 0.1667, 0.1107], ["N", 0.1667, 0.6667, 0.1243], ["N", 0.3333, 1.0, 0.1243], ["N", 0.1667, 0.1667, 0.1243], ["N", 0.3333, 0.5, 0.1243], ["N", 0.5, 0.8333, 0.1243], ["N", 0.5, 0.3333, 0.1243], ["N", 0.6667, 0.6667, 0.1243], ["N", 0.8333, 1.0, 0.1243], ["N", 0.6667, 0.1667, 0.1243], ["N", 0.8333, 0.5, 0.1243], ["N", 0.0, 0.8333, 0.1243], ["N", 1.0, 0.3333, 0.1243], ["Ga", 0.1667, 0.6667, 0.166], ["Ga", 0.3333, 1.0, 0.166], ["Ga", 0.1667, 0.1667, 0.166], ["Ga", 0.3333, 0.5, 0.166], ["Ga", 0.5, 0.8333, 0.166], ["Ga", 0.5, 0.3333, 0.166], ["Ga", 0.6667, 0.6667, 0.166], ["Ga", 0.8333, 1.0, 0.166], ["Ga", 0.6667, 0.1667, 0.166], ["Ga", 0.8333, 0.5, 0.166], ["Ga", 0.0, 0.8333, 0.166], ["Ga", 1.0, 0.3333, 0.166], ["N", 0.0, 0.5, 0.1796], ["N", 0.1667, 0.8333, 0.1796], ["N", 0.0, 0.0, 0.1796], ["N", 0.1667, 0.3333, 0.1796], ["N", 0.3333, 0.6667, 0.1796], ["N", 0.3333, 0.1667, 0.1796], ["N", 0.5, 0.5, 0.1796], ["N", 0.6667, 0.8333, 0.1796], ["N", 0.5, 0.0, 0.1796], ["N", 0.6667, 0.3333, 0.1796], ["N", 0.8333, 0.6667, 0.1796], ["N", 0.8333, 0.1667, 0.1796], ["Ga", 0.0, 0.5, 0.2213], ["Ga", 0.1667, 0.8333, 0.2213], ["Ga", 0.0, 0.0, 0.2213], ["Ga", 0.1667, 0.3333, 0.2213], ["Ga", 0.3333, 0.6667, 0.2213], ["Ga", 0.3333, 0.1667, 0.2213], ["Ga", 0.5, 0.5, 0.2213], ["Ga", 0.6667, 0.8333, 0.2213], ["Ga", 0.5, 0.0, 0.2213], ["Ga", 0.6667, 0.3333, 0.2213], ["Ga", 0.8333, 0.6667, 0.2213], ["Ga", 0.8333, 0.1667, 0.2213], ["N", 0.1667, 0.6667, 0.235], ["N", 0.3333, 1.0, 0.235], ["N", 0.1667, 0.1667, 0.235], ["N", 0.3333, 0.5, 0.235], ["N", 0.5, 0.8333, 0.235], ["N", 0.5, 0.3333, 0.235], ["N", 0.6667, 0.6667, 0.235], ["N", 0.8333, 1.0, 0.235], ["N", 0.6667, 0.1667, 0.235], ["N", 0.8333, 0.5, 0.235], ["N", 0.0, 0.8333, 0.235], ["N", 1.0, 0.3333, 0.235], ["H", 0.3333, 1.0, 0.2567], ["H", 0.1667, 0.1667, 0.2567], ["H", 0.3333, 0.5, 0.2567], ["H", 0.5, 0.8333, 0.2567], ["H", 0.6667, 0.6667, 0.2567], ["H", 0.6667, 0.1667, 0.2567], ["H", 0.8333, 0.5, 0.2567], ["H", 0.0, 0.8333, 0.2567], ["H", 1.0, 0.3333, 0.2567], ["O", 0.2399, 0.6947, 0.7453], ["O", 0.9019, 0.0674, 0.6522], ["Sc", 0.9853, 0.7311, 0.6647], ["O", 0.0809, 0.2312, 0.8567], ["Sc", 0.6667, 0.6665, 0.9374], ["Sc", 0.9056, 0.0395, 0.8442], ["O", 0.1254, 0.9703, 0.9125], ["O", 0.6953, 0.075, 0.6284], ["O", 0.3594, 0.315, 0.7301], ["O", 0.6533, 0.935, 0.6802], ["Si", 0.2965, 0.1431, 0.7313], ["Si", 0.9559, 0.5763, 0.879], ["O", 0.1531, 0.6813, 0.6804], ["Sc", 0.9666, 0.3302, 0.9346], ["Si", 0.037, 0.0516, 0.6607], ["O", 0.3334, 0.6814, 0.9568], ["Sc", 0.6911, 0.4898, 0.8017], ["Si", 0.6401, 0.4055, 0.8636], ["O", 0.0789, 0.0699, 0.819], ["Sc", 0.7047, 0.0073, 0.942], ["O", 0.8014, 0.524, 0.8681], ["Si", 0.4189, 0.172, 0.6726], ["Si", 0.2905, 0.3456, 0.6649], ["O", 0.5434, 0.7525, 0.7849], ["Si", 0.9693, 0.8556, 0.8973], ["Si", 0.0546, 0.6687, 0.8223], ["O", 0.1341, 0.0678, 0.7406], ["O", 0.43, 0.7336, 0.7047], ["O", 0.6256, 0.3538, 0.8313], ["Sc", 0.4068, 0.5062, 0.8041], ["Sc", 0.5226, 0.9882, 0.6977], ["O", 0.7948, 0.6201, 0.9656], ["O", 0.1353, 0.8335, 0.8311], ["O", 0.6683, 0.8291, 0.6358], ["O", 0.5327, 0.5548, 0.6374], ["O", 0.6889, 0.4812, 0.9226], ["O", 0.3879, 0.915, 0.6661], ["Si", 0.6479, 0.7787, 0.811], ["Sc", 0.3714, 0.8672, 0.9341], ["O", 0.1432, 0.3782, 0.9641], ["O", 0.7919, 0.3005, 0.7283], ["O", 0.2636, 0.3374, 0.6311], ["Sc", 0.6286, 0.1119, 0.8885], ["O", 0.1507, 0.199, 0.6758], ["Si", 0.1105, 0.6788, 0.7648], ["O", 0.8377, 0.7977, 0.9174], ["O", 0.3179, 0.4899, 0.6797], ["O", 0.1517, 0.7936, 0.6355], ["O", 0.7324, 0.5201, 0.7297], ["O", 0.9905, 0.9211, 0.6831], ["O", 0.5514, 0.4851, 0.8676], ["O", 0.6812, 0.8293, 0.9612], ["O", 0.4137, 0.0588, 0.9105], ["O", 0.4344, 0.3333, 0.672], ["O", 0.6165, 0.6228, 0.8186], ["Si", 0.1664, 0.0004, 0.9468], ["Si", 0.2635, 0.7714, 0.6551], ["Sc", 0.9524, 0.9886, 0.7221], ["O", 0.4704, 0.9722, 0.8568], ["Si", 0.8065, 0.4384, 0.7444], ["O", 0.2934, 0.78, 0.8946], ["Si", 0.1956, 0.1918, 0.8403], ["O", 0.311, 0.1497, 0.9562], ["Sc", 0.4539, 0.7607, 0.7476], ["O", 0.8519, 0.5265, 0.6773], ["O", 0.9027, 0.6455, 0.8111], ["O", 0.4011, 0.1224, 0.7523], ["O", 0.7944, 0.1761, 0.9125], ["O", 0.8499, 0.2798, 0.6756], ["Sc", 0.3112, 0.4929, 0.9407], ["O", 0.0793, 0.0056, 0.6318], ["O", 0.0481, 0.5749, 0.8504], ["Si", 0.4389, 0.4974, 0.8866], ["O", 0.2661, 0.1222, 0.8596], ["O", 0.8849, 0.1228, 0.7161], ["O", 0.0956, 0.8152, 0.7704], ["O", 0.5778, 0.0428, 0.8023], ["Sc", 0.02, 0.8763, 0.8021], ["O", 0.9668, 0.5545, 0.7505], ["Si", 0.7685, 0.4741, 0.9509], ["O", 0.9127, 0.4654, 0.9581], ["Si", 0.5901, 0.9941, 0.8332], ["O", 0.5568, 0.1771, 0.6849], ["O", 0.639, 0.3246, 0.9631], ["O", 0.5322, 0.9948, 0.9612], ["Si", 0.9012, 0.2719, 0.7084], ["O", 0.0554, 0.3988, 0.7132], ["O", 0.3039, 0.0919, 0.6985], ["Sc", 0.4499, 0.7707, 0.8793], ["O", 0.3259, 0.4983, 0.7645], ["O", 0.0351, 0.9948, 0.9623], ["O", 0.5064, 0.4332, 0.7786], ["O", 0.9428, 0.9268, 0.8699], ["O", 0.9829, 0.4707, 0.636], ["O", 0.0156, 0.7383, 0.8887], ["Si", 0.6992, 0.6454, 0.722], ["O", 0.8116, 0.7946, 0.7344], ["Sc", 0.286, 0.9672, 0.8756], ["Si", 0.8503, 0.4039, 0.6571], ["O", 0.3372, 0.6933, 0.6382], ["O", 0.3015, 0.3333, 0.8242], ["O", 0.5761, 0.8334, 0.8366], ["O", 0.8142, 0.8899, 0.8107], ["O", 0.3788, 0.1305, 0.6393], ["O", 0.7059, 0.3613, 0.6379], ["O", 0.5915, 0.2771, 0.8859], ["O", 0.1495, 0.3953, 0.9114], ["O", 0.1279, 0.6262, 0.7972], ["Sc", 0.217, 0.5754, 0.7059], ["O", 0.4855, 0.5103, 0.961], ["O", 0.6686, 0.6477, 0.6879], ["O", 0.9753, 0.4675, 0.8981], ["O", 0.7158, 0.3618, 0.7729], ["O", 0.3802, 0.3702, 0.9096], ["O", 0.5436, 0.5955, 0.735], ["Sc", 0.5114, 0.6898, 0.6682], ["O", 0.8369, 0.6709, 0.636], ["O", 0.504, 0.6388, 0.9069], ["O", 0.3373, 0.537, 0.8668], ["O", 0.1986, 0.8758, 0.9581], ["O", 0.5638, 0.917, 0.9084], ["O", 0.8565, 0.1677, 0.9638], ["Sc", 0.12, 0.4232, 0.8734], ["Si", 0.7331, 0.984, 0.6505], ["Sc", 0.6579, 0.5073, 0.6586], ["O", 0.7375, 0.0893, 0.8506], ["Sc", 0.4859, 0.2731, 0.9246], ["O", 0.54, 0.9683, 0.741], ["Si", 0.4283, 0.4489, 0.7504], ["Sc", 0.5709, 0.1315, 0.7654]]}, "definitions": "The barrier for holes is the channel's valence edge less the insulator's, and that for electrons is the insulator's conduction edge less the channel's. By our own rule, the glass's valence edge passes over one filled level for every 20 anions, which in oxides usually puts it 0.2 to 0.7 eV under the highest, and with nitrogen can put it further. Its conduction edge passes over up to as many empty levels that are spread over fewer than ten atoms.", "run_times": ["r²SCAN and HSE06 on the channel's crystal (4 atoms): 11 s on 16 vCPUs (Intel Xeon).", "melt, quench and vibrations of the glass with PET-MAD, 6 runs (110 atoms): 1,724 to 2,504 s each on 4 vCPUs (AMD EPYC).", "r²SCAN relaxation of the glass in the DFT code, 6 runs (110 atoms): 144 to 370 s each on 16 vCPUs (AMD EPYC, Intel Xeon).", "levels of the glass in the DFT code, once with HSE06 and twice with dielectric-dependent PBE0, 6 runs (110 atoms): 204 to 1,012 s each on 16 vCPUs (AMD EPYC).", "melt and quench of the insulator on the channel with PET-MAD, 10 runs (298 atoms): 1,475 to 3,353 s each on 16 vCPUs (AMD EPYC).", "r²SCAN relaxation of the stack in the DFT code, 10 runs (388 atoms): 315 to 712 s each on 16 vCPUs (AMD EPYC, Intel Xeon)."]}